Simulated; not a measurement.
{"formula": "Ba2SiS4", "space_group": "P2_1/m", "property": "electric field gradients and quadrupole couplings", "method": {"name": "r²SCAN+rVV10", "program": "dft", "known_error": "In our tests on 74 crystals, 83 quadrupole couplings of various elements lay typically 10% from the measured ones, and within 25% four times in five, though small ones can be far off."}, "notes": ["The gradients are for atoms at rest. Vzz is the tensor's principal value of largest size. A coupling is the size of eQVzz/h, for the isotope's tabulated quadrupole moment Q (Stone, IAEA, INDC(NDS)-0833, 2021). A site's number counts its element's sites in the structure's order.", "The remaining notes are on the crystal's structure and ground state.", "The gap in r²SCAN+rVV10 is typically 20 to 30% too narrow, by our tests."], "caution": "Some of these results are doubtful; see the notes after them.", "values": {"sites": {"Ba1": {"Vzz_1e21_V_per_m2": -8.08, "asymmetry": 0.34, "isotope": "137Ba", "quadrupole_coupling_size_MHz": 46.1, "highest_NQR_line_MHz": 23.5}, "Ba2": {"Vzz_1e21_V_per_m2": 4.17, "asymmetry": 0.17, "isotope": "137Ba", "quadrupole_coupling_size_MHz": 23.8, "highest_NQR_line_MHz": 12.0}, "Si": {"Vzz_1e21_V_per_m2": 0.56, "asymmetry": 0.83}, "S1": {"Vzz_1e21_V_per_m2": 10.3, "asymmetry": 0.35, "Vzz_axis": "towards a neighbouring Si", "isotope": "33S", "quadrupole_coupling_size_MHz": 17.2, "highest_NQR_line_MHz": 8.8}, "S2": {"Vzz_1e21_V_per_m2": 10.1, "asymmetry": 0.11, "Vzz_axis": "towards a neighbouring Si", "isotope": "33S", "quadrupole_coupling_size_MHz": 17.0, "highest_NQR_line_MHz": 8.52}, "S3": {"Vzz_1e21_V_per_m2": 8.99, "asymmetry": 0.1, "Vzz_axis": "towards a neighbouring Si", "isotope": "33S", "quadrupole_coupling_size_MHz": 15.1, "highest_NQR_line_MHz": 7.56}}}, "structure": {"cell": {"a": 6.594, "b": 6.724, "c": 8.898, "beta": 109.3}, "sites": [["Ba", "2e", 0.2066, 0.25, 0.0381], ["Ba", "2e", 0.3025, 0.25, 0.5825], ["Si", "2e", 0.8028, 0.25, 0.2172], ["S", "2e", 0.59, 0.25, 0.3522], ["S", "2e", 0.6514, 0.25, 0.9636], ["S", "4f", -0.007, 0.4993, 0.722]], "relaxed_in": "r²SCAN+rVV10", "starting_structure": "a calculated one from the Alexandria database"}, "ground_state": {"method": "r²SCAN+rVV10", "program": "dft", "energy_above_hull_meV_per_atom": 0, "magnetic_order": "none"}, "notes_on_the_results": {"notes": ["By Löwdin's projections, S1's p orbital along the axis of Vzz holds 1.38 electrons, and the two across it 1.69 each on average; S2's p orbital along the axis of Vzz holds 1.39 electrons, and the two across it 1.68 each on average; S3's p orbital along the axis of Vzz holds 1.38 electrons, and the two across it 1.66 each on average. These counts move charge from anions to cations, so they compare only between sites with like neighbours, and to about 0.03 electron. In our tests such counts followed large changes of a gradient, but not always those of about 10%.", "Where the asymmetry is near 1, Vzz's sign and axis say little."]}, "run_times": {"this_property": ["r²SCAN+rVV10 single point with electric field gradients (14 atoms, 96 k-points): 9 s on 16 vCPUs (AMD EPYC).", "r²SCAN+rVV10 single point (14 atoms, 96 k-points): 14 s on 16 vCPUs (AMD EPYC).", "Together these used 6.1 vCPU-minutes."]}}